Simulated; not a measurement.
{"formula": "Sc6Ru7Al16", "space_group": "Fm-3m", "property": "plasma frequency and Fermi velocity", "method": {"name": "r²SCAN", "program": "The DFT code and BoltzTraP2 26.3.1", "known_error": "In our tests on 28 metals, its plasma frequencies missed the measured ones by 13% in the median and were mostly too high, most of all in the magnets Fe and FeSn, at 1.7 and 2.6 times the measured."}, "notes": ["BoltzTraP2 interpolated the bands from 2024 irreducible k-points. The sums over the Fermi surface are at 300 K, without spin–orbit coupling. The plasma frequency is Drude's, unscreened. All electrons are taken to have one mean free path λ, which isn't calculated. Correlations that make electrons heavier are left out."], "structure": {"cell": {"a": 12.315}, "sites": [["Sc", "24e", 0.289, 0, 0], ["Ru", "4a", 0, 0, 0], ["Ru", "24d", 0, 0.25, 0.25], ["Al", "32f", 0.1205, 0.1205, 0.1205], ["Al", "32f", 0.3351, 0.3351, 0.3351]], "relaxed_in": "r²SCAN", "starting_structure": "a calculated one from the Materials Project"}, "values": {"plasma_frequency_eV": 2.53, "rms_fermi_velocity_1e5_m_per_s": 2.45, "resistivity_times_mean_free_path_1e-16_ohm_m2": 22.8}, "ground_state": {"method": "r²SCAN", "program": "dft", "energy_above_hull_meV_per_atom": 11, "magnetic_order": "none"}, "notes_on_the_results": {"notes": ["On their own k-mesh, these sums have 0.65 states per eV and atom at the Fermi level."]}, "run_times": {"this_property": ["r²SCAN single point with band energies, 15 runs (29 atoms, 5×5×5 k-mesh): from 10 s (bands at 16 k-points) to 1.8 min (bands at 752 k-points) on 16 vCPUs (AMD EPYC), summing to 12 min.", "BoltzTraP2, band interpolation and Boltzmann transport, 7 runs (29 atoms, 9 bands): from 3 s (16 irreducible k-points) to 95 s (2,024 irreducible k-points) on 4 vCPUs, summing to 2.1 min.", "Together these used 3.3 vCPU-hours."]}}